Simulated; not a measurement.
{"formula": "C28H26N4S4", "space_group": "P-1", "property": "refractive index and optical absorption", "method": {"name": "r²SCAN+rVV10 by independent particles, moved to HSE06's gap, without excitons, local fields, phonons or spin–orbit coupling", "program": "dft", "known_error": "In our tests on three crystals of molecules or rare-gas atoms the refractive index was 6 to 9% too high, partly because their relaxed cells are denser than the measured ones."}, "notes": ["Local fields, which are strong in a molecule or a molecular ion, would lower the index most along its bonds, and can halve the birefringence.", "The onsets rest on HSE06's gap, which is too narrow in such crystals, and leave out excitons, which lower a real edge and so take back much of that error, or reverse it. In our two tests, that gap lay 0.3 and 0.4 eV above the measured edge of absorption.", "Coordinates of k are in the reciprocal axes of the conventional cell."], "caution": "Some of these results are doubtful; see the notes after them.", "values": {"refractive_index_at_long_wavelengths": 2.53, "electronic_permittivity": 7.44, "refractive_index_at_589_nm": 1.21, "refractive_index_at_589_nm_by_polarisation": {"at 54° from a": 0.04, "at 23° from b": 1.54, "at 32° from c": 2.06}, "birefringence_at_long_wavelengths": 2.314, "birefringence_at_589_nm": 2.014, "abbe_number": null, "onset_of_direct_absorption_at_1_per_μm_eV": 1.21, "onset_above_band_gap_eV": 0.01, "onset_of_direct_absorption_at_10_per_μm_eV": 1.22, "direct_absorption_at_589_nm_per_μm": null, "efficiency_of_an_ideal_solar_cell_0.5_μm_thick_by_direct_absorption_percent": 30.4}, "structure": {"cell": {"a": 5.253, "b": 7.105, "c": 18.061, "alpha": 94.24, "beta": 95.89, "gamma": 111.01}, "sites": [["C", "2i", 0.0266, 0.5033, 0.2642], ["C", "2i", 0.0392, 0.5239, 0.8146], ["C", "2i", 0.1193, 0.0648, 0.9854], ["C", "2i", 0.1781, 0.579, 0.146], ["C", "2i", 0.1891, 0.3377, 0.5171], ["C", "2i", 0.2618, 0.1267, 0.1141], ["C", "2i", 0.2808, 0.1258, 0.6158], ["C", "2i", 0.2949, 0.6472, 0.8542], ["C", "2i", 0.332, 0.171, 0.0414], ["C", "2i", 0.3263, 0.1899, 0.5382], ["C", "2i", 0.4103, 0.9485, 0.7207], ["C", "2i", 0.4423, 0.192, 0.2537], ["C", "2i", 0.4308, 0.9874, 0.6395], ["C", "2i", 0.4645, 0.2259, 0.1735], ["H", "2i", 0.0303, 0.7233, 0.4779], ["H", "2i", 0.0596, 0.0491, 0.6177], ["H", "2i", 0.21, 0.3739, 0.4598], ["H", "2i", 0.1932, 0.8819, 0.7283], ["H", "2i", 0.2243, 0.123, 0.2602], ["H", "2i", 0.2794, 0.4802, 0.5546], ["H", "2i", 0.2502, 0.0545, 0.4969], ["H", "2i", 0.35, 0.2625, 0.6567], ["H", "2i", 0.3521, 0.9421, 0.3678], ["H", "2i", 0.3461, 0.8427, 0.6029], ["H", "2i", 0.452, 0.7401, 0.4633], ["H", "2i", 0.4751, 0.664, 0.7097], ["H", "2i", 0.4971, 0.0926, 0.7574], ["N", "2i", 0.0929, 0.5288, 0.3285], ["N", "2i", 0.3566, 0.6624, 0.1133], ["S", "2i", 0.0717, 0.0479, 0.888], ["S", "2i", 0.335, 0.6556, 0.9522]], "relaxed_in": "r²SCAN+rVV10", "starting_structure": "a measured one from the Crystallography Open Database"}, "ground_state": {"method": "r²SCAN+rVV10", "program": "dft", "energy_above_hull_meV_per_atom": 233, "magnetic_order": "none"}, "notes_on_the_results": {"notes": ["Every transition is moved up by 0.31 eV, which makes the least direct gap 1.21 eV, as in HSE06. That is also its band gap, to within 0.02 eV.", "The transition across r²SCAN+rVV10's least direct gap, at the zone-boundary point k = (−0.5, 0.5, 0.5), is allowed: its Kane energy 2|p|²/m is 1.30 eV, as a mean over polarisations.", "Some polarisation reaches 1 per μm at 1.21 eV, and each has done so by 2.39 eV. But they don't all reach it at once until 3.48 eV.", "Up to 8 eV, the mean ε₂, smoothed by 0.1 eV, has peaks of 28 at 1.3 eV, 1.0 at 3.6 eV, 1.8 at 5.5 eV and 2.7 at 7.0 eV.", "Light of 589 nm lies above the direct gap, so the index there is the real part of a complex one, which we haven't tested and which can change fast with the wavelength. The mean index rises by 0.0103 from 656 to 486 nm, for an Abbe number of 20.6, which doesn't count, since the crystal absorbs at or near those wavelengths.", "The mean indices, the absorption, its onsets and the efficiency are from n and k averaged over the three principal polarisations, whose permittivities are the eigenvalues of the complex tensor. The electronic permittivity is the mean of those eigenvalues in the static limit, and so needn't be the mean index squared. At 589 nm the three polarisations have indices of 0.04, 1.54 and 2.05, and coefficients 4πk/λ of 49, 0.55 and 0.51 per μm. The onsets that are given for single polarisations are for linear ones, which needn't be these. Where the polarisations differ much, a real film or powder can be far from their mean, depending on its grains' size and orientation. For the first polarisation, ε₁ is negative, and a flat face would reflect 97% of the light, so the coefficient says how fast light dies away inside the crystal, and not how much of a beam is absorbed. No mean absorption is given at that wavelength, since at least one polarisation both absorbs and has a negative ε₁, with a reflectance of over 90%, so its coefficient is no fair measure of its absorption. Strong transitions at lower photon energies push at least one polarisation's ε₁ near or below zero there. Local fields and those transitions' lifetimes would move and weaken that resonance, so the values at this wavelength are only rough.", "Sunlight (AM1.5G) offers 39.8 mA/cm² above the band gap of 1.20 eV, of which a film 500 nm thick on a mirror, with no reflection at its front, absorbs 36.4. With only the radiative loss of a perfect absorber with that gap, a film's efficiency would be 30.4%.", "At photon energies where a polarisation has a negative ε₁ and an ε₂ under 0.05, it reflects light and hardly absorbs it, so its k counts as zero in the absorption, the onsets and the efficiency. That holds for a uniform film, and for these smeared lines, which have no far tails. Lines with tails could absorb much of that light, and so could a film of very fine grains, unless all three ε₁ are negative. Counting that k would raise the efficiency from 30.4 to 32.6%. Part of the solar current comes from photon energies at which a polarisation has a negative ε₁, and a flat face would reflect over 90% of its light. Leaving those k out would lower the efficiency from 30.4 to 21.5%.", "The remaining notes are on the crystal's structure and ground state.", "In our tests on crystals of molecules, so narrow a gap in r²SCAN+rVV10 was typically 25 to 40% narrower than HSE06's, which may itself be too narrow."]}, "run_times": {"this_property": ["HSE06 single point with band energies (62 atoms, 20 k-points, bands at 8 k-points): 33 s on 32 vCPUs (Intel Xeon).", "r²SCAN+rVV10 single point with independent-particle optics (62 atoms, 60 k-points, 30-point k-mesh for the optics, 241 bands, k·p interpolation between the k-points): 69 s on 16 vCPUs (AMD EPYC).", "r²SCAN+rVV10 single point with independent-particle optics (62 atoms, 60 k-points, 1 k-point for the optics, 74 empty bands): 62 s on 16 vCPUs (Intel Xeon).", "Together these used 53 vCPU-minutes."]}}